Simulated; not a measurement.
{"formula": "LiAu2Zn2", "space_group": "C2/m", "property": "Bader charges", "method": {"name": "r²SCAN, with Bader's analysis of the density", "program": "our DFT code", "known_error": "In our tests on over 100 crystals, our DFT code's and VASP's mean charges of an element differed by 0.01 e in the median, and by about 0.3 e at most, in perchlorates, where our DFT code's match a calculation with all the electrons."}, "notes": ["A Bader charge is not an oxidation state: in a salt it's usually smaller, and in an alloy it also counts how the atoms share the space.", "Our own script averages the atoms' charges, and gives any maximum of the density on a bond between two like atoms of a non-metal or metalloid to those atoms.", "Electrons between the atoms, as in an electride, count as an atom's unless the density has a maximum there.", "The values leave out spin–orbit coupling."], "structure": {"cell": {"a": 8.743, "b": 3.922, "c": 6.136, "beta": 134.09}, "sites": [["Li", "2a", 0, 0, 0], ["Au", "4i", 0.2196, 0, 0.6407], ["Zn", "4i", 0.4111, 0, 0.2155]], "relaxed_in": "r²SCAN", "starting_structure": "a calculated one from the Alexandria database"}, "values": {"mean_charges_e": {"Li": 0.86, "Au": -0.8, "Zn": 0.37}, "mean_basin_volumes_Å3": {"Li": 3.2, "Au": 22.6, "Zn": 13.6}}, "ground_state": {"method": "r²SCAN", "program": "our DFT code", "energy_above_hull_meV_per_atom": 4, "magnetic_order": "none"}, "run_times": {"this_property": ["Our DFT code, r²SCAN single point with Bader charges (5 atoms, 1,215 k-points): 28 s on 4 vCPUs (Intel Xeon)."]}}